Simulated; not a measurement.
{"formula": "Ni(AsF6)2", "space_group": "P-1", "property": "band gap", "method": {"name": "HSE06, without phonons or spin–orbit coupling", "program": "dft", "known_error": "In our tests on 44 magnetic insulators of 3d metals, HSE06 missed the measured gap, mostly an edge of absorption, by 0.7 eV on average, and was usually too wide."}, "notes": ["Whether the gap is direct is judged in the zone of the magnetic cell, which is twice as large as the crystal's primitive cell and folds its bands.", "Excitations within a partly filled d shell can absorb light far below this gap.", "The remaining notes are on the crystal's structure and ground state.", "r²SCAN+U+rVV10 can choose the wrong magnetic order, or give one to a crystal that really has none."], "values": {"band_gap_eV": 6.29, "gap_type": "direct", "least_direct_gap_eV": 6.29, "sizes_of_the_largest_moments_within_atomic_spheres_μB": {"Ni": 1.78}}, "structure": {"cell": {"a": 4.777, "b": 5.158, "c": 8.312, "alpha": 74.61, "beta": 89.84, "gamma": 62.49}, "sites": [["Ni", "1a", 0, 0, 0], ["As", "2i", 0.2601, 0.5067, 0.74], ["F", "2i", 0.0217, 0.2721, 0.4294], ["F", "2i", 0.0029, 0.7228, 0.8686], ["F", "2i", 0.0742, 0.2683, 0.7992], ["F", "2i", 0.4378, 0.7307, 0.7144], ["F", "2i", 0.4745, 0.7354, 0.0632], ["F", "2i", 0.4832, 0.7376, 0.3578]], "relaxed_in": "r²SCAN+U+rVV10 (U = 2.4 eV on Ni)", "starting_structure": "a guess, made by putting other elements into another crystal's structure, and relaxing or resizing it with learned potentials"}, "ground_state": {"method": "r²SCAN+U+rVV10", "program": "dft", "energy_above_hull_meV_per_atom": 0, "band_gap_eV": 5.13, "magnetic_order": "antiferromagnetic"}, "run_times": {"this_property": ["HSE06 single point with band energies (30 atoms, 16 k-points, bands at 4 k-points, spin-polarised): 44 s on 16 vCPUs (AMD EPYC)."]}}